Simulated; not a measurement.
{"formula": "CoPtTe4", "space_group": "C2/m", "property": "Bader charges", "method": {"name": "r²SCAN+rVV10, with Bader's analysis of the density", "program": "our DFT code", "known_error": "In our tests on over 100 crystals, our DFT code's and VASP's mean charges of an element differed by 0.01 e in the median, and by about 0.3 e at most, in perchlorates, where our DFT code's match a calculation with all the electrons."}, "notes": ["Sites are numbered by element in the order of the structure's list, and are given only where an element's atoms differ by 0.05 e or more.", "A Bader charge is not an oxidation state: in a salt it's usually smaller, and in an alloy it also counts how the atoms share the space.", "Our own script averages the atoms' charges, and gives any maximum of the density on a bond between two like atoms of a non-metal or metalloid to those atoms.", "Electrons between the atoms, as in an electride, count as an atom's unless the density has a maximum there.", "The values leave out spin–orbit coupling."], "values": {"mean_charges_e": {"Co": 0.14, "Pt": -0.47, "Te": 0.08}, "charges_of_unlike_sites_e": {"Te1": 0.14, "Te2": 0.02}, "mean_basin_volumes_Å3": {"Co": 12.4, "Pt": 20.8, "Te": 27.4}}, "structure": {"cell": {"a": 12.658, "b": 3.914, "c": 6.809, "beta": 122.32}, "sites": [["Co", "2a", 0, 0, 0], ["Pt", "2d", 0, 0.5, 0.5], ["Te", "4i", 0.1242, 0, 0.8054], ["Te", "4i", 0.3778, 0, 0.7248]], "relaxed_in": "r²SCAN+rVV10", "starting_structure": "a calculated one, made by putting other elements into a structure from the Materials Project or the Crystallography Open Database and relaxing it with the learned potential PET-OMat"}, "ground_state": {"method": "r²SCAN+rVV10", "program": "our DFT code", "energy_above_hull_meV_per_atom": 9, "magnetic_order": "none"}, "run_times": {"this_property": ["Our DFT code, r²SCAN+rVV10 single point with Bader charges (6 atoms, 675 k-points): 16 s on 16 vCPUs (AMD EPYC)."]}}